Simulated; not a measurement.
{"formula": "Gd2NiO4", "space_group": "I4/mmm", "property": "band gap", "method": {"name": "HSE06, without phonons or spin–orbit coupling", "program": "dft", "known_error": "In our tests on 44 magnetic insulators of 3d metals, HSE06 missed the measured gap, mostly an edge of absorption, by 0.7 eV on average, and was usually too wide."}, "notes": ["Whether the gap is direct is judged in the zone of the magnetic cell, which is twice as large as the crystal's primitive cell and folds its bands.", "Excitations within a partly filled d shell can absorb light far below this gap.", "HSE06 with spin–orbit coupling isn't set up here for magnets.", "The remaining notes are on the crystal's structure and ground state.", "r²SCAN+U can choose the wrong magnetic order, or give one to a crystal that really has none."], "values": {"band_gap_eV": 2.73, "gap_type": "indirect", "least_direct_gap_eV": 3.48, "band_gap_with_spin_orbit_eV": null, "sizes_of_the_largest_moments_within_atomic_spheres_μB": {"Gd": 6.84, "Ni": 1.6}}, "structure": {"cell": {"a": 3.799, "c": 11.915}, "sites": [["Gd", "4e", 0, 0, 0.3645], ["Ni", "2a", 0, 0, 0], ["O", "4c", 0, 0.5, 0], ["O", "4e", 0, 0, 0.1804]], "relaxed_in": "r²SCAN+U (U = 2.4 eV on Ni)", "starting_structure": "a calculated one from the Alexandria database"}, "ground_state": {"method": "r²SCAN+U", "program": "dft", "energy_above_hull_meV_per_atom": 144, "band_gap_eV": 1.78, "magnetic_order": "antiferromagnetic"}, "notes_on_the_results": {"notes": ["The remaining notes are on the crystal's structure and ground state.", "Another structure of this formula, one built by analogy in space group Cmce, lies 51 meV per atom below the crystal."]}, "run_times": {"this_property": ["HSE06 single point with band energies (14 atoms, 36 k-points, bands at 4 k-points, spin-polarised): 18 s on 16 vCPUs (AMD EPYC)."]}}